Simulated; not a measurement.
{"formula": "TmCuPb", "space_group": "P6_3mc", "property": "electric field gradients and quadrupole couplings", "method": {"name": "r²SCAN", "program": "our DFT code", "known_error": "In our tests on 74 crystals, 83 quadrupole couplings of various elements lay typically 10% from the measured ones, and within 25% four times in five, though small ones can be far off."}, "notes": ["The gradients are for atoms at rest. Vzz is the tensor's principal value of largest size. A coupling is the size of eQVzz/h, for the isotope's tabulated quadrupole moment Q (Stone, IAEA, INDC(NDS)-0833, 2021).", "Spin–orbit coupling is left out, which can move the gradients at and beside Pb. In our tests it moved some heavy elements' by next to nothing, and Bi's in Bi₂Se₃ by over half.", "We haven't compared a gradient at Pb with measurement, so the known error doesn't cover it.", "In our tests on five metals of lanthanides with 4f in the core, each relaxed in both codes, our DFT code's and VASP's gradients at atoms other than the lanthanide and Pt differed by up to a quarter, and small ones and their asymmetries by more.", "Any hyperfine field from the 4f moments of Tm is left out.", "The remaining notes are on the crystal's structure and ground state.", "A real form can lie above another if it is made at high pressure or temperature. DFT can also misrank two forms, as r²SCAN puts rutile above anatase, and hcp Co above bcc.", "Tm is calculated as trivalent, with its 4f electrons held in the core, so their moment and levels are left out. Its PAW file is pslibrary's, regenerated with an added f projector that was set by agreement with VASP.", "The ground state's values with spin–orbit coupling are our DFT code's without it, plus the changes that VASP finds in r²SCAN, since our DFT code can't add it with our PAW files that hold 4f electrons in the core."], "caution": "Some of these results are doubtful; see the notes after them.", "structure": {"cell": {"a": 4.533, "c": 7.281}, "sites": [["Tm", "2a", 0, 0, 0], ["Cu", "2b", "1/3", "2/3", 0.1648], ["Pb", "2b", "1/3", "2/3", 0.7692]], "relaxed_in": "r²SCAN", "starting_structure": "a calculated one from the Materials Project"}, "values": {"sites": {"Tm": {"Vzz_1e21_V_per_m2": null}, "Cu": {"Vzz_1e21_V_per_m2": -0.36, "asymmetry": 0.0, "Vzz_axis": "along c (towards a neighbouring Pb)", "isotope": "63Cu", "quadrupole_coupling_size_MHz": 1.94, "highest_NQR_line_MHz": 0.969}, "Pb": {"Vzz_1e21_V_per_m2": 14.2, "asymmetry": 0.0}}}, "ground_state": {"method": "r²SCAN", "program": "our DFT code", "energy_above_hull_meV_per_atom": 30, "magnetic_order_without_4f_moments": "none"}, "notes_on_the_results": {"notes": ["In 10²¹ V/m², Vzz comes out as −2.9 (asymmetry 0.00) at Tm. That isn't given as a value, since the 4f electrons are frozen as a round shell, which leaves out their own gradient.", "By Löwdin's projections, Cu's d orbitals hold 9.73 electrons, and dxy + dx²−y² − (dxz + dyz)/2 − dz² is −0.04, with z along the axis of Vzz. These counts move charge from anions to cations, so they compare only between sites with like neighbours, and to about 0.03 electron. A positive imbalance makes Vzz more positive, but uneven p orbitals, which aren't counted, often outweigh it.", "At Pb, a coarser mesh of k-points may change the gradient by up to a quarter, or by 0.04 × 10²¹ V/m² where it is small.", "The remaining notes are on the crystal's structure and ground state.", "The crystal lies 30 meV per atom above another structure of this formula, one from OQMD in space group F-43m."]}, "run_times": {"this_property": ["Our DFT code, r²SCAN single point with electric field gradients, 2 runs (6 atoms): 30 s (1,764 k-points) and 43 s (3,564 k-points) on 4 vCPUs (AMD EPYC).", "Our DFT code, r²SCAN single point (6 atoms, 847 k-points): 26 s on 4 vCPUs (AMD EPYC).", "Together these used 6.6 vCPU-minutes."]}}